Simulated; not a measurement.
{"formula": "LaFe4Zn8", "space_group": "I4/mmm", "property": "magnetocrystalline anisotropy and orbital moments", "method": {"name": "r²SCAN with spin–orbit coupling, in the projected form, by second variation, summed by tetrahedra, without the spins' canting", "program": "dft", "known_error": "On 20 ferromagnetic metals in our tests, given their measured structures and orders, it had the measured easy direction for 16 and the anisotropy constant within a factor of two for 10, but another order can reverse its sign. r²SCAN has no unique form for spins that can tilt. On 60 random magnets with small cells, in the DFT code but with smearing, older PAW data and coarser k-meshes, the spin–orbit part in its multicollinear form, which we trust less, differed from the projected form's by a median of 21%, and had the other sign for 6."}, "notes": ["The anisotropy is for 0 K, and includes the dipolar energy. We haven't tested the orbital moments against measurements.", "An element's sites are numbered as they come in the structure.", "The remaining notes are on the crystal's structure and ground state.", "r²SCAN puts the magnetic metals Cr, Fe and Co too low in energy beside many of their compounds, so one that has been made can seem unstable, most of all where that element is among its competing phases.", "r²SCAN can give a metal moments that are too large, or that the real one lacks, and can choose the wrong order."], "caution": "The crystal's structure or ground state is in some doubt; see the notes after the results.", "values": {"anisotropy_constant_MJ_per_m3": -0.61, "anisotropy_energy_meV_per_magnetic_atom": -0.19, "easy_plane_at_right_angles_to": "c", "direction_is_clear_of_the_k_point_error": true, "orbital_moments_μB": {"spins along c": {"Fe": 0.058, "Zn1": -0.003, "Zn2": -0.002}, "spins along b": {"Fe": 0.053, "Zn1": -0.002, "Zn2": -0.002}}}, "structure": {"cell": {"a": 8.9, "c": 4.977}, "sites": [["La", "2a", 0, 0, 0], ["Fe", "8f", 0.25, 0.25, 0.25], ["Zn", "8i", 0.3473, 0, 0], ["Zn", "8j", 0.263, 0.5, 0]], "relaxed_in": "r²SCAN", "starting_structure": "a guess, made by putting other elements into a known structure and scaling its cell"}, "ground_state": {"method": "r²SCAN", "program": "dft", "energy_above_hull_meV_per_atom": 141, "magnetic_order": "antiferromagnetic"}, "notes_on_the_results": {"notes": ["In the calculated order, spins are parallel out to 2.49 Å, and opposed in half of the Fe–Fe pairs at 4.45 Å and in none at 4.98 Å. The real crystal's pattern can be another.", "Spin–orbit coupling is added to the collinear state by second variation. In r²SCAN the spin moments within atomic spheres are Fe ±2.69; Zn1 ±0.06 and 0.00; Zn2 ±0.05 and 0.00 μB.", "The spins lie in the plane at right angles to c. Along c they cost 0.188 meV per magnetic atom more, so K = −0.61 MJ/m³, to within about 0.02 from the k-points and how they are summed. The order has less symmetry than the crystal, and these directions are for one of its domains.", "In meV per magnetic atom, the energy along b less that along c is made of −0.282 from spin–orbit coupling in second variation with smearing, −0.010 from removing the smearing and +0.104 from the dipolar fields between the atoms (without a sample's shape). Half the change in each element's spin–orbit energy is La −0.004, Fe −0.216, Zn −0.056. That splits what two elements cause together equally between them, and would add up to the first part if second order were exact.", "Orbital moments are means over a site's atoms, projected on orthogonalised (Löwdin) atomic orbitals, in second variation, and positive where parallel to the atom's spin.", "The dipolar part is summed over the spin density of the run without spin–orbit coupling. It leaves out each atom's field on itself, taking an atom to be all the points that lie nearest to it. With touching spheres as the atoms, it would be +0.102 meV per magnetic atom, in place of +0.104.", "In its projected form, r²SCAN sees the spin density only along the direction that is being tested, so a tilt of the spins away from that direction has no exchange field. Symmetry lets the spins cant when they lie along some of these directions. The projected form leaves out the energy of that canting, which can exceed the whole anisotropy, and reverse its sign.", "The finest k-mesh has 864 points. The directions' energies are summed on it by tetrahedra, which have no smearing but converge more slowly with the k-mesh. The density, the spin and orbital moments and the elements' shares have a Gaussian smearing of 0.1 eV. The PAW data and the cutoff, of 561 eV, are the defaults of the DFT code.", "The remaining notes are on the crystal's structure and ground state.", "In its magnetic order, a distortion shifts atoms by up to 0.01 Å, which is averaged out in the structure that is given."]}, "run_times": {"this_property": ["r²SCAN single point (26 atoms, 108 k-points, spin-polarised): 39 s on 8 vCPUs (Intel Xeon).", "NumPy and SciPy, dipolar sum over the spin density: 11 s on 8 vCPUs (Intel Xeon).", "r²SCAN single point with force-theorem magnetic anisotropy, continued from the converged state (26 atoms, 108 k-points, 864-point k-mesh for the non-self-consistent bands, spin-polarised): 8.3 min on 8 vCPUs (Intel Xeon).", "Together these used 73 vCPU-minutes."]}}